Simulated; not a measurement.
{"formula": "CoPtGeAs", "space_group": "P3m1", "property": "plasma frequency and Fermi velocity", "method": {"name": "r²SCAN", "program": "The DFT code and BoltzTraP2 26.3.1", "known_error": "In our tests on 28 metals, its plasma frequencies missed the measured ones by 13% in the median and were mostly too high, most of all in the magnets Fe and FeSn, at 1.7 and 2.6 times the measured."}, "notes": ["BoltzTraP2 interpolated the bands from 3302 irreducible k-points. The sums over the Fermi surface are at 300 K, without spin–orbit coupling, averaged over magnetic domains. The plasma frequency is Drude's, unscreened. All electrons are taken to have one mean free path λ, which isn't calculated. Correlations that make electrons heavier are left out.", "These are the figures of the magnetic order that is given, and can change much with that order.", "The remaining notes are on the crystal's structure and ground state.", "r²SCAN puts the magnetic metals Cr, Fe and Co too low in energy beside many of their compounds, so one that has been made can seem unstable, most of all where that element is among its competing phases."], "caution": "The crystal's structure or ground state is in some doubt; see the notes after the results.", "values": {"plasma_frequency_eV": 5.19, "rms_fermi_velocity_1e5_m_per_s": 5.87, "resistivity_times_mean_free_path_1e-16_ohm_m2": 11.3, "lowest_plasma_frequency_eV": 4.21, "highest_plasma_frequency_eV": 5.61, "resistivity_times_mean_free_path_along_best_axis_1e-16_ohm_m2": 9.68, "resistivity_times_mean_free_path_along_worst_axis_1e-16_ohm_m2": 17.1}, "structure": {"cell": {"a": 3.683, "c": 5.186}, "sites": [["Co", "1a", 0, 0, 0], ["Pt", "1a", 0, 0, 0.499], ["Ge", "1b", "1/3", "2/3", 0.766], ["As", "1c", "2/3", "1/3", 0.1998]], "relaxed_in": "r²SCAN", "starting_structure": "a calculated one from the Alexandria database"}, "ground_state": {"method": "r²SCAN", "program": "dft", "energy_above_hull_meV_per_atom": 125, "magnetic_order": "antiferromagnetic", "kind_of_order_is_decided_in_this_method": false}, "notes_on_the_results": {"notes": ["The plasma frequency is 5.61 eV in the ab plane and 4.21 along c, with a root mean square of 5.19. On their own k-mesh, these sums have 0.45 states per eV and atom at the Fermi level.", "The resistivity times λ is 9.68 × 10⁻¹⁶ Ω m² in the ab plane and 17.1 along c, with a harmonic mean of 11.3.", "The remaining notes are on the crystal's structure and ground state.", "The magnetic order is undecided, since the lowest states are too close to rank with confidence. DFT often gives a metal weak moments that the real one lacks, so this one's may not be real.", "Spin–orbit coupling takes the ground state's largest spin moment from 0.18 to 0.12 μB."]}, "run_times": {"this_property": ["r²SCAN single point with band energies, 12 runs (8 atoms, 1,944 k-points, spin-polarised): from 56 s (bands at 171 k-points) to 3.2 min (bands at 660 k-points) on 16 vCPUs, summing to 19 min.", "BoltzTraP2, band interpolation and Boltzmann transport, 3 runs (8 atoms, 16 bands): from 11 s (448 irreducible k-points) to 18 s (1,220 irreducible k-points) on 4 vCPUs (AMD EPYC), summing to 42 s.", "BoltzTraP2, band interpolation and Boltzmann transport (8 atoms, 16 bands, 3,302 irreducible k-points): 29 s on 32 vCPUs (AMD EPYC).", "Together these used 5.5 vCPU-hours."]}}